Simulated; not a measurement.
{"formula": "TcOF2", "space_group": "Pnna", "property": "refractive index and optical absorption", "method": {"name": "r²SCAN by independent particles, moved to HSE06's gap, without excitons, local fields, phonons or spin–orbit coupling", "program": "dft", "known_error": "We have no test on magnets, and in our tests on 54 other crystals with direct gaps over 1.2 eV, it missed the refractive index measured below the gap by 3% on average."}, "notes": ["The onsets share the error of HSE06's gap. In our one test on a magnet of a 4d or 5d metal HSE06's gap was about 2 eV wider than the measured one, and in 44 magnetic insulators of 3d metals it missed by 0.7 eV on average.", "Coordinates of k are in the reciprocal axes of the conventional cell.", "The remaining notes are on the crystal's structure and ground state.", "r²SCAN can choose the wrong magnetic order, or give one to a crystal that really has none."], "caution": "Some of these results are doubtful; see the notes after them.", "structure": {"cell": {"a": 5.384, "b": 4.898, "c": 8.553}, "sites": [["Tc", "4c", 0.25, 0, 0.1053], ["O", "4d", 0.1375, 0.25, 0.25], ["F", "8e", 0.0696, 0.2053, 0.9222]], "relaxed_in": "r²SCAN", "starting_structure": "a calculated one from the Alexandria database"}, "values": {"refractive_index_at_long_wavelengths": 2.13, "electronic_permittivity": 4.54, "refractive_index_at_589_nm": 2.32, "refractive_index_at_589_nm_by_polarisation": {"along a": 1.82, "along b": 2.64, "along c": 2.42}, "birefringence_at_long_wavelengths": 0.584, "birefringence_at_589_nm": 0.821, "abbe_number": null, "onset_of_direct_absorption_at_1_per_μm_eV": 2.72, "onset_above_band_gap_eV": 0.16, "onset_of_direct_absorption_at_10_per_μm_eV": 3.29, "direct_absorption_at_589_nm_per_μm": 0, "efficiency_of_an_ideal_solar_cell_0.5_μm_thick_by_direct_absorption_percent": 8.6}, "ground_state": {"method": "r²SCAN", "program": "dft", "energy_above_hull_meV_per_atom": 76, "magnetic_order": "antiferromagnetic"}, "notes_on_the_results": {"notes": ["Every transition is moved up by 1.33 eV, which makes the least direct gap 2.56 eV, as in HSE06. That is also its band gap.", "The transition across r²SCAN's least direct gap, at the zone-boundary point k = (0.5, 0.5, 0.5), is weak: its Kane energy 2|p|²/m is 0.02 eV, as a mean over polarisations (0.06 along a, 0.00 along b and 0.00 along c). The first transition at that point whose mean Kane energy is 1 eV or more lies 0.76 eV higher.", "Some polarisation reaches 1 per μm at 2.59 eV, and at 2.75 eV all of them do, a spread of 0.16 eV. By axis, it is first reached at 2.59 eV along a, 2.75 eV along b and 2.71 eV along c.", "Up to 10 eV, the mean ε₂, smoothed by 0.1 eV, has peaks of 8.4 at 3.9 eV, 2.4 at 7.0 eV and 3.5 at 7.8 eV.", "The mean index rises by 0.2204 from 656 to 486 nm, for an Abbe number of 6.0, which doesn't count, since the crystal absorbs at or near those wavelengths.", "Sunlight (AM1.5G) offers 5.5 mA/cm² above the band gap of 2.56 eV, of which a film 500 nm thick on a mirror, with no reflection at its front, absorbs 4.1. With only the radiative loss of a perfect absorber with that gap, a film's efficiency would be 8.6%. That is as uncertain as the absorption near the edge.", "The shift exceeds the gap that it corrects, so the strength of the absorption near the edge is uncertain. Where that absorption is strong, the index is uncertain too, even at long wavelengths. In a magnet one shift for all transitions is crude, and those within an ion's own shell, which colour many such crystals, are missing.", "The remaining notes are on the crystal's structure and ground state.", "The crystal lies 76 meV per atom above another structure of this formula, one from our own calculations in space group Cc.", "Without a U, the gap in r²SCAN of a compound with moments on an open d shell can be several times too narrow."]}, "run_times": {"this_property": ["HSE06 single point with band energies (16 atoms, 32 k-points, bands at 2 k-points, spin-polarised): 81 s on 16 vCPUs (Intel Xeon).", "r²SCAN single point with independent-particle optics (16 atoms, 180 k-points, 90-point k-mesh for the optics, 139 bands, k·p interpolation between the k-points, spin-polarised): 82 s on 16 vCPUs (Intel Xeon).", "r²SCAN single point with independent-particle optics (16 atoms, 180 k-points, 1 k-point for the optics, 41 empty bands, spin-polarised): 74 s on 16 vCPUs (Intel Xeon).", "Together these used 63 vCPU-minutes."]}}